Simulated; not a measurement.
{"formula": "FeNbTe2", "space_group": "Pmna", "property": "relaxed structure and formation energy", "method": {"name": "r²SCAN+rVV10", "program": "dft", "known_error": "On layered crystals in our tests, it missed measured formation enthalpies by 0.08 eV per atom and volumes by 1.9% on average. Its competing phases and elements may have used any of our builds. Put on one zero, their energies agreed within 0.13 meV per atom in nine of ten, but about one magnetic run in fifty ended in another state."}, "notes": ["The values with spin–orbit coupling rest on a further run, with no atom moved and the spins started along c. All the others leave it out.", "The hull is built from a list of measured and predicted phases of these elements, in the same method. Most of those were relaxed by a learned potential and then loosely by DFT, which in a few left the potential's cell as it was.", "In our tests the cohesive energies of 22 transition metals missed by 0.4 eV per atom on average, and a compound carries its elements' errors in proportion.", "The states at the Fermi level are averaged over about 0.1 eV.", "A label such as Te1 counts that element's sites, in the structure's order.", "The formation energy is relative to ferromagnetic bcc Fe, bcc Nb and trigonal Te.", "r²SCAN+rVV10 can give a metal moments that are too large, or that the real one lacks, and can choose the wrong order.", "r²SCAN puts the magnetic metals Cr, Fe and Co too low in energy beside many of their compounds, so this crystal's energy above the hull may be too high."], "caution": "Some of these results are doubtful; see the notes after them.", "values": {"formation_energy_eV_per_atom": -0.347, "energy_above_hull_meV_per_atom": 63, "cohesive_energy_eV_per_atom": 4.52, "band_gap_eV": 0.0, "states_at_fermi_level_per_eV_per_atom": 0.37, "unenhanced_sommerfeld_coefficient_mJ_per_K2_per_mol_of_atoms": 0.88, "density_g_per_cm3": 7.11, "volume_Å3_per_atom": 23.58, "magnetic_order": "ferrimagnetic", "kind_of_order_is_decided_in_this_method": false, "net_moment_μB_per_formula_unit": 2.07, "formation_energy_with_spin_orbit_eV_per_atom": -0.34, "band_gap_with_spin_orbit_eV": 0.0, "states_at_fermi_level_with_spin_orbit_per_eV_per_atom": 0.39, "dimensions_of_bonding": 2, "is_polar": false, "nearest_neighbours_Å": {"Fe–Fe": 2.41, "Fe–Te": 2.61, "Fe–Nb": 2.67}, "neighbours": {"Fe": "1 Fe at 2.41 Å, 4 Te (2 at 2.61, 1 at 2.62 and 1 at 2.64 Å) and 4 Nb (2 at 2.67 and 2 at 2.96 Å)", "Nb": "4 Fe (2 at 2.67 and 2 at 2.96 Å), 6 Te (2 at 2.80, 2 at 2.85 and 2 at 3.34 Å) and 3 Nb (2 at 3.26 and 1 at 3.27 Å) [NbTe₆ octahedron, uneven bonds, angles 76 to 109°]", "Te1": "2 Fe at 2.61 Å and 2 Nb at 2.85 Å", "Te2": "2 Fe at 2.62 and 2.64 Å and 4 Nb (2 at 2.80 and 2 at 3.34 Å)"}, "lowest_mixture_of_other_formulas": [{"formula": "NbTe2", "space_group": "C2/m", "share_of_atoms": 0.75, "formation_energy_eV_per_atom": -0.547, "structure_is_from": "the Materials Project"}, {"formula": "Fe", "share_of_atoms": 0.25}], "energy_above_that_mixture_meV_per_atom": 63}, "measured": ["Measured at 293 K, in space group P2_1/c: a = 7.280 Å, b = 6.305 Å, c = 7.992 Å and β = 92.33° (Stepanova et al., Chemical Communications, 2024; COD 7132970). The relaxed volume is 2.9% larger. The relaxed crystal is more symmetric than the measured one: its cell's shape differs by strains of up to 2.3%, and its atoms are displaced by up to 0.24 Å.", "Measured: volume 22.38 Å³/atom (diffraction)."], "structure": {"cell": {"a": 8.044, "b": 7.4, "c": 6.338}, "sites": [["Fe", "4h", 0, 0.1149, 0.1346], ["Nb", "4e", 0.2968, 0, 0], ["Te", "4g", 0.25, 0.3163, 0.25], ["Te", "4h", 0, 0.2262, 0.7428]], "relaxed_in": "r²SCAN+rVV10", "before_relaxation": {"source": "a calculated one from the Materials Project", "space_group": "Pmna", "cell": {"a": 8.124, "b": 7.528, "c": 6.327}, "sites": [["Fe", "4h", 0, 0.1111, 0.1422], ["Nb", "4e", 0.2962, 0, 0], ["Te", "4g", 0.25, 0.3132, 0.25], ["Te", "4h", 0, 0.2231, 0.7468]]}}, "notes_on_the_results": {"notes": ["DFT reaches this structure both by itself and after a learned potential has taken the relaxation's first steps. No distortion of lower symmetry was looked for, except any that an order of spins or orbitals brings, so the crystal may be unstable against one.", "Through its 4 Te, Fe shares faces with 2 Nb, edges with 1 Fe and 2 Nb, and corners with 2 Fe (Fe–Te–Fe 110°) and 2 Nb. Through its 6 Te, Nb shares faces with 2 Fe and 2 Nb, edges with 2 Fe and 2 Nb, and corners with 2 Fe and 4 Nb (Nb–Te–Nb 113°).", "The strongest bonds, judged by their lengths, form layers, and the shortest contact between those is Te–Te at 3.94 Å.", "Another structure of this formula, a measured one (COD 7132970) in space group P2_1/c, lies 13 meV per atom below the crystal. That structure has a formation energy of −0.360 eV per atom and 23.8 Å³ per atom, and is listed with 16 atoms in its primitive cell. On its own mesh of k-points, that structure's gap is zero in r²SCAN+rVV10 (a full calculation may find another magnetic order, and a gap that differs by about 1 eV).", "The magnetic order is undecided, since the lowest states are too close to rank with confidence."]}, "run_times": {"relaxation_and_ground_state": ["The learned potential PET-OMat, first guess at the structure, which DFT may not use (16 atoms): 12 s on 4 vCPUs (AMD EPYC).", "r²SCAN+rVV10 single point, 2 runs (16 atoms, 24 k-points, spin-polarised): 79 to 81 s each on 4 vCPUs (AMD EPYC).", "r²SCAN+rVV10 single point (16 atoms, 120 k-points, spin-polarised, light settings): 28 s on 16 vCPUs (AMD EPYC).", "r²SCAN+rVV10 relaxation, 10 runs (spin-polarised): from 18 s (16 atoms, 48 k-points, 4 steps) to 4.2 min (32 atoms, 60 k-points, 9 steps) on 16 vCPUs (AMD EPYC), summing to 20 min.", "r²SCAN+rVV10 single point, 21 runs (light settings): from 8 s (16 atoms, 120 k-points) to 60 s (32 atoms, 60 k-points, spin-polarised) on 16 vCPUs, summing to 9.9 min.", "r²SCAN+rVV10 single point with band energies (16 atoms, 240 k-points, bands at 138 k-points, spin-polarised): 65 s on 16 vCPUs (AMD EPYC).", "r²SCAN+rVV10 single point with density of states (16 atoms, 54 k-points, 432-point k-mesh for the density of states, spin-polarised): 28 s on 16 vCPUs (AMD EPYC).", "r²SCAN+rVV10+SOC single point with density of states (16 atoms, 54 k-points, 432-point k-mesh for the density of states): 6.4 min on 16 vCPUs (AMD EPYC).", "Together these used 10 vCPU-hours."]}}